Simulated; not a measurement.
{"formula": "Fe3Si", "space_group": "Fm-3m", "property": "the elastic constants, and the bulk, shear and Young's moduli", "method": {"name": "small strains, starting from the crystal as relaxed in PBE", "program": "our DFT code", "run_in": "PBE", "as_run": ["Our DFT code strained the relaxed crystal, in PBE."], "in_general": "The cell is strained slightly along each independent direction, its atoms are relaxed, and the elastic constants are read from the stresses, in the ground state's own method and magnetic order. The moduli are Hill's means for a dense polycrystal at 0 K. They say how a perfect crystal gives at first, and nothing of when it yields or breaks. Our DFT code, VASP or ABINIT gives the forces and stresses, and our own scripts fit the constants to them. Outside our DFT code they also relax the atoms, and they correct VASP's stress for its cutoff."}, "notes": ["Our DFT code strained the relaxed crystal, in PBE."], "values": {"bulk_modulus_in_GPa": 220, "shear_modulus_in_GPa": 98, "Young's_modulus_in_GPa": 256}, "structure": {"cell": {"a": 5.602}, "sites": [["Fe", "4a", 0, 0, 0], ["Fe", "8c", 0.25, 0.25, 0.25], ["Si", "4b", 0.5, 0.5, 0.5]], "relaxed_in": "PBE", "starting_structure": "a measured one from the Crystallography Open Database"}, "notes_on_the_results": {"notes": ["Elastic constants in GPa (atoms relaxed under strains of about 2%): C₁₁ = 292, C₁₂ = 184, C₄₄ = 146.", "A polycrystal, by Hill's mean: bulk modulus 220 GPa, shear modulus 97.9 GPa, Young's modulus 256 GPa, Poisson's ratio 0.31."]}, "run_times": {"this_calculation": ["Our DFT code, PBE relaxation in a fixed cell for the elastic constants, 3 runs (4 atoms, 19×19×19 k-mesh, spin-polarised): from 4 s (1 step) to 40 s (3 steps) on 16 vCPUs, summing to 71 s."]}}